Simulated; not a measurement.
{"formula": "GeH3Cl", "space_group": "Cmc2_1", "property": "Bader charges", "method": {"name": "r²SCAN+rVV10, with Bader's analysis of the density", "program": "our DFT code", "known_error": "In our tests on over 100 crystals, our DFT code's and VASP's mean charges of an element differed by 0.01 e in the median, and by about 0.3 e at most, in perchlorates, where our DFT code's match a calculation with all the electrons."}, "notes": ["A Bader charge is not an oxidation state: in a salt it's usually smaller, and in an alloy it also counts how the atoms share the space.", "Our own script averages the atoms' charges, and gives any maximum of the density on a bond between two like atoms of a non-metal or metalloid to those atoms.", "The remaining notes are on the crystal's structure and ground state.", "In a crystal of molecules, the gap in r²SCAN+rVV10 was typically 35 to 45% narrower than by G₀W₀ in our tests."], "values": {"mean_charges_e": {"Ge": 1.47, "H": -0.29, "Cl": -0.61}, "mean_basin_volumes_Å3": {"Ge": 15.0, "H": 10.1, "Cl": 32.7}}, "structure": {"cell": {"a": 6.935, "b": 5.477, "c": 8.215}, "sites": [["Ge", "4a", 0, 0.0574, 0], ["H", "4a", 0, 0.1857, 0.4123], ["H", "8b", 0.1834, 0.1149, 0.0923], ["Cl", "4a", 0, 0.3284, 0.8001]], "relaxed_in": "r²SCAN+rVV10", "starting_structure": "a calculated one from the Materials Project"}, "ground_state": {"method": "r²SCAN+rVV10", "program": "our DFT code", "energy_above_hull_meV_per_atom": 46, "magnetic_order": "none"}, "run_times": {"this_property": ["Our DFT code, r²SCAN+rVV10 single point with Bader charges (10 atoms, 288 k-points): 14 s on 4 vCPUs (AMD EPYC)."]}}